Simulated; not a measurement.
{"formula": "Ga3AlP4", "space_group": "I-42m", "property": "barrier to an ion's migration", "of": {"ion": "Al", "charge": 3, "mechanism": "vacancy", "path": "the easiest"}, "method": {"name": "r²SCAN in a supercell, on paths from nudged elastic bands in the learned potential PET-MAD", "program": "The DFT code, with UPET 0.3.1 and ASE 3.30 for the paths", "known_error": ""}, "notes": ["The barrier is the least energy, above the lowest form of one isolated vacancy, at which the hops that were found join into an endless path. The energy to make the vacancy, its binding to other defects, and zero-point motion are left out.", "The supercell has 64 atoms and repeats every 10.9 Å, with the crystal's lattice held. The vacancy is made by removing Al³⁺, against a uniform background charge, so no polaron goes with it. A real vacancy may take a lower charge than that.", "The potential's own figures and the size corrections come from structures that the learned potential PET-MAD relaxed and DFT didn't. The potential was trained on r²SCAN, and has no notion of charge.", "Each energy has its own size correction, for the strain between the defect and its periodic copies, which the potential finds in a cell of 320 atoms. By a sum over point charges, the charge's interaction with its copies makes the barrier too high by about 4.9 eV divided by the static permittivity, which wasn't calculated.", "The search follows a limited number of forms and hops, and can miss a lower path.", "Fixed settings of the search for hops, unless a run says otherwise: BFGS relaxes the defect's forms to 0.015 eV/Å or for 150 steps, whichever comes first. Each hop is first relaxed halfway along, in up to 5 of the roomiest ways past the atoms in between. Only hops that may bear on a barrier, and a few more, get a band, by one of those ways. Another way gets one only if its middle lies below that band's top, so a lower way can be missed. A band starts with 5 to 9 images between its ends, and has springs of 1 eV/Å² and the improved tangent. FIRE moves it to 0.3 eV/Å or for 25 steps, and then, with its top image climbing and looser limits for the others, to 0.04 eV/Å or for 80 steps. A band that passes a resting place is split there. A top image that hasn't settled is then moved on its own, by BFGS. A hop is given up if its ends relax to other places, if over 0.12 eV/Å is left on its top image, or if an atom jumps over 2.2 Å between images. In a larger cell BFGS relaxes each form and saddle to 0.01 eV/Å or for 110 steps, with a saddle kept from moving along its unstable mode, or along its band if none is found. It counts as lost there if its fastest atom's distance to one of its 4 nearest neighbours changes by over 0.3 Å. Any band still running 120 minutes into the search is stopped, and so is any relaxation at 180 minutes.", "Fixed settings of the denser bands in PET-MAD: up to 12 hops that still have no saddle, and may decide the easiest path or the barrier that was asked for, get such bands from two starts, and keep the lower. Those have 7 to 35 images between their ends, whatever number the run has set, and springs of 5 eV/Å². FIRE moves them whole for up to 250 steps, and only then do their top images climb, by BFGS. They are given up 220 minutes into the search, and in this potential the search's other two limits on time are 180 minutes longer than usual.", "Fixed settings of DFT's correction of a hop: it takes up to 10 quasi-Newton steps, which start from the potential's force constants and move no atom over 0.2 Å. They end once the next is predicted to change the energy by under 0.02 eV, or 0.06 after the last that is allowed, and that change is added. A saddle whose first forces reach 0.15 eV/Å (rms) is also tested by a step off it, if any step is left.", "The remaining notes are on the crystal's structure and ground state.", "The gap in r²SCAN is typically 20 to 30% too narrow, by our tests."], "caution": "Some of these results are doubtful; see the notes after them.", "values": {"barrier_by_its_own_sites_alone_eV": 3.48, "path_crosses_the_crystal": "in the ab plane", "hops_calculated_in_DFT": [{"between": "two Al sites", "length_Å": 5.46, "direction": "along a", "saddle_above_the_lowest_form_eV": 3.48}], "neighbours_of_the_moving_ion": {"at_the_limiting_saddle": "2 P at 2.24 Å, 2 more P at 2.74 to 2.80 Å and 4 Ga at 2.99 Å", "nearest_other_atom_there": "P at 3.56 Å", "nearest_P_there_had_they_not_moved": "2.00 Å", "nearest_P_when_it_is_on_its_lattice_site": "4 at 2.37 Å"}, "size_correction_in_the_barrier_eV": -0.3, "by_the_learned_potential_alone": {"barrier_by_its_own_sites_alone_eV": 3.39, "energies_along_the_limiting_hop_without_size_correction_eV": [0.0, 0.16, 0.89, 2.76, 3.68, 3.51, 3.56, 3.68, 2.58, 0.44, 0.0], "limiting_hop_bows_by_Å": 0.0}}, "structure": {"cell": {"a": 5.459, "c": 10.918}, "sites": [["Ga", "2a", 0, 0, 0], ["Ga", "4d", 0, 0.5, 0.25], ["Al", "2b", 0, 0, 0.5], ["P", "8i", 0.2503, 0.2503, 0.375]], "relaxed_in": "r²SCAN", "starting_structure": "a calculated one from the Alexandria database"}, "ground_state": {"method": "r²SCAN", "program": "dft", "energy_above_hull_meV_per_atom": 3, "magnetic_order": "none"}, "notes_on_the_results": {"notes": ["Only hops between Al's own sites were tried, and the limiting one is 5.46 Å long, while Ga has like sites 3.86 Å from them. A path by way of those is probably lower, so this needn't be Al's real barrier. In three zinc-blende alloys, an ion's barrier by such long hops was 1.7 to 2.3 times that by short ones, at a composition where it had most of the sites.", "In the potential, and before any correction for the cell's size, the limiting hop has a resting place on the way, 0.17 eV below the saddle.", "On the potential's vacancy and saddle, r²SCAN found forces of 0.14 eV/Å (rms). Relaxing them in r²SCAN moved atoms by up to 0.06 Å. That took 1 step for the vacancy and 1 step for the saddle.", "Of 3 candidate hops, the potential has a finished band for 2. The search dropped 1 of the 3 beforehand, for lying over about 5 eV halfway or for sliding to another resting place. With no correction for the cell's size, it has the limiting hop's top at 3.68 eV. The lowest hop that this calculation left to the potential is one of 7.72 Å along ⟨110⟩, with its top at 4.90 eV by a path that bows 2.6 Å.", "No barrier is given for all three directions, since the search in the learned potential found no path in all three directions among the hops of up to 8.4 Å that it screened. It dropped 1 of those, for lying over about 5 eV halfway or for sliding to another resting place. Longer hops weren't tried.", "The potential's own barrier is rough, as any over 3 eV is, since a potential learns few cells that are so squeezed.", "In the supercell the potential has 3.68 eV for the saddle that limits its own easiest path, and on the same structures, with no atom moved, a second potential, PET-OMat, has 3.37 eV."]}, "run_times": {"this_property": ["The learned potential PET-MAD, relaxations and nudged elastic bands for a vacancy's hops, then single points of the smaller cell in PET-OMat (63 atoms, at least 2 paths, minima and saddles relaxed again with 319 atoms): 95 min on 16 vCPUs (AMD EPYC).", "The learned potential PET-MAD, finite-difference Hessian to precondition DFT's steps, 2 runs (63 atoms): 52 to 55 s each on 4 vCPUs (AMD EPYC).", "r²SCAN single point, 4 runs (63 atoms, 1 k-point, charged cell): 18 to 23 s each on 4 vCPUs (AMD EPYC), summing to 83 s.", "Together these used 26 vCPU-hours."]}}